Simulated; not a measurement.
{"formula": "Mn3Si", "space_group": "Fm-3m", "property": "relaxed structure and ground state", "method": {"name": "PBEsol", "program": "VASP 6.6.1", "in_general": "The crystal is relaxed with density functional theory in VASP, a plane-wave PAW code, using PBEsol, a GGA functional, with spin. DFT starts from a learned potential's guess (PET-MAD or PET-OMat) where that lies near the starting structure, and from the starting structure too where the guess goes far. A few collinear magnetic orders are tried wherever a moment survives, and the relaxation keeps the starting symmetry unless such an order lowers it. All this is at 0 K, for perfectly ordered crystals, without zero-point energy, spin–orbit coupling, a Hubbard U or long-range dispersion forces. VASP gives the energies, forces and stresses, and our own optimiser moves the atoms and the cell, with the stress corrected for the finite cutoff."}, "values": {"volume_Å3_per_atom": 10.69, "density_g_per_cm3": 7.49, "formation_energy_eV_per_atom": -0.329, "band_gap_eV": 0.0, "magnetic_order": "antiferromagnetic", "net_spin_moment_μB_per_formula_unit": 0.0, "largest_atomic_spin_moment_μB": 1.94}, "structure": {"cell": {"a": 5.551}, "sites": [["Mn", "4a", 0, 0, 0], ["Mn", "8c", 0.25, 0.25, 0.25], ["Si", "4b", 0.5, 0.5, 0.5]], "relaxed_in": "PBEsol", "starting_structure": "a measured one from the Crystallography Open Database", "before_relaxation": {"space_group": "Fm-3m", "cell": {"a": 5.722}, "sites": [["Mn", "4a", 0, 0, 0], ["Mn", "8c", 0.25, 0.25, 0.25], ["Si", "4b", 0.5, 0.5, 0.5]]}}, "measured": ["Measured at an unlisted temperature: a = 5.722 Å (Acta Chemica Scandinavica, 1960; COD 9015794). The relaxed volume is 8.7% smaller."], "notes_on_the_results": {"notes": ["Relaxed Mn₃Si: space group Fm-3m, 4 atoms in the primitive cell, 10.69 Å³ per atom, 7.49 g/cm³", "Neighbours: Mn1 has 8 Mn at 2.40 Å and 6 Si at 2.78 Å. Mn2 has 4 Si at 2.40 Å and 10 Mn (4 at 2.40 and 6 at 2.78 Å). Si has 14 Mn (8 at 2.40 and 6 at 2.78 Å). The shortest Si–Si distance is 3.93 Å.", "Formation energy: −0.329 eV per atom, from α-Mn (space group I-43m, taken as ferrimagnetic, unlike the real metal) and Si (space group Fd-3m).", "Magnetism: antiferromagnetic, with no net moment. Spins are opposed in half of the Mn1–Mn1 pairs at 3.93 Å and in all at 5.55 Å. The spins form alternating (111) layers, 3.2 Å apart. The moments within atomic spheres, whose radii are about 0.4 of each atom's shortest bond and so grow with it, are Mn1 ±1.94, Mn2 ±0.20 μB.", "This is the lowest state found from 13 collinear starts. On the structure relaxed from parallel spins, rougher runs with fewer k-points give the states these energies in meV per magnetic atom, by the share of Mn1–Mn1 pairs that are opposed: this order (half at 3.94 Å), −31; 2/3 at 3.94 Å, −7.0; parallel on Mn1 with Mn2 opposed, 0; no moments, +317. With each relaxed and with the full k-points, this state lies 30 meV per magnetic atom below the state whose large Mn spins are parallel. The atoms that count as magnetic here are 1/3 of the Mn.", "Band gap (PBEsol): none, so it is a metal. The density of states at the Fermi level, averaged over about 0.1 eV, is 1.12 per eV per atom."]}, "run_times": {"this_calculation": ["VASP, PBEsol single point, 16 runs: from 7 s (4 atoms, 8×8×8 k-mesh, light settings) to 5.1 min (4 atoms, 8×8×8 k-mesh, spin-polarised, light settings) on 16 vCPUs, summing to 27 min.", "The learned potential PET-OMat, finite-difference Hessian to precondition DFT's relaxation, 3 runs: from 7 s (4 atoms) to 11 s (8 atoms) on 4 vCPUs (AMD EPYC), summing to 26 s.", "VASP, PBEsol relaxation, 3 runs (spin-polarised, 3 steps): from 39 s (4 atoms, 432 k-points) to 2.5 min (8 atoms, 256 k-points) on 16 vCPUs (Intel Xeon), summing to 4.4 min.", "VASP, PBEsol single point with band energies (8 atoms, 1,372 k-points, bands at 150 k-points, spin-polarised): 3.1 min on 16 vCPUs (Intel Xeon).", "Together these used 9.2 vCPU-hours."]}}